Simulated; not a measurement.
{"formula": "Ba2ScAlS5", "space_group": "Cmc2_1", "property": "infrared spectrum", "method": {"name": "r²SCAN+rVV10, from the harmonic vibrations at Γ and the Born charges, with the response to a field in r²SCAN", "program": "dft", "known_error": "In our tests of r²SCAN on 200 measured infrared and Raman lines of 41 crystals, half of the frequencies were within 1.6% and nine in ten within 7%, soft ones worst, but no intensity was compared with a measurement."}, "notes": ["By symmetry, the optical modes are 9A2, seen in Raman spectra alone; and 17A1 + 8B1 + 17B2, seen in both Raman and infrared spectra.", "Only a few kinds of bond are examined in naming a mode's motion, so it may also stretch others.", "The lines are at their harmonic, transverse frequencies. Stability away from Γ wasn't calculated. Intensities are areas, averaged over directions and for a mole of the formula as it's written. A relative one has the largest as 100, and is null where symmetry forbids the line. Brackets give the direction of the field that is absorbed. Only the main shares of the kinetic energy are given.", "The remaining notes are on the crystal's structure and ground state.", "The gap in r²SCAN+rVV10 is typically 20 to 30% too narrow, by our tests."], "values": {"infrared_active_lines": 42, "strongest_line_cm-1": 230, "its_intensity_km_per_mol": 698, "total_intensity_km_per_mol": 4224, "highest_polar_longitudinal_frequency_cm-1": 509, "lines": [{"frequency_cm-1": 48, "symmetry": "A1 (∥ c)", "relative_intensity": 2, "raman_active": true, "kinetic_energy": "Ba 57%, S 33%"}, {"frequency_cm-1": 58, "symmetry": "B2 (∥ b)", "relative_intensity": 0, "raman_active": true, "kinetic_energy": "Ba 83%"}, {"frequency_cm-1": 59, "symmetry": "A1 (∥ c)", "relative_intensity": 0, "raman_active": true, "kinetic_energy": "Ba 54%, S 29%"}, {"frequency_cm-1": 67, "symmetry": "A2", "relative_intensity": null, "raman_active": true, "kinetic_energy": "Ba 89%"}, {"frequency_cm-1": 75, "symmetry": "A2", "relative_intensity": null, "raman_active": true, "kinetic_energy": "Ba 89%"}, {"frequency_cm-1": 84, "symmetry": "A2", "relative_intensity": null, "raman_active": true, "kinetic_energy": "S 51%, Sc 32%"}, {"frequency_cm-1": 86, "symmetry": "B2 (∥ b)", "relative_intensity": 7, "raman_active": true, "kinetic_energy": "S 50%, Ba 33%"}, {"frequency_cm-1": 86, "symmetry": "B1 (∥ a)", "relative_intensity": 0, "raman_active": true, "kinetic_energy": "Ba 95%"}, {"frequency_cm-1": 88, "symmetry": "A1 (∥ c)", "relative_intensity": 1, "raman_active": true, "kinetic_energy": "Ba 89%"}, {"frequency_cm-1": 94, "symmetry": "B2 (∥ b)", "relative_intensity": 1, "raman_active": true, "kinetic_energy": "Ba 72%, S 19%"}, {"frequency_cm-1": 98, "symmetry": "B1 (∥ a)", "relative_intensity": 2, "raman_active": true, "kinetic_energy": "Ba 38%, S 33%, Sc 19%"}, {"frequency_cm-1": 101, "symmetry": "A1 (∥ c)", "relative_intensity": 10, "raman_active": true, "kinetic_energy": "S 56%, Ba 21%, Al 18%"}, {"frequency_cm-1": 102, "symmetry": "B2 (∥ b)", "relative_intensity": 3, "raman_active": true, "kinetic_energy": "Ba 67%, S 22%"}, {"frequency_cm-1": 117, "symmetry": "B2 (∥ b)", "relative_intensity": 7, "raman_active": true, "kinetic_energy": "S 46%, Ba 35%"}, {"frequency_cm-1": 118, "symmetry": "A1 (∥ c)", "relative_intensity": 4, "raman_active": true, "kinetic_energy": "Ba 69%, S 26%"}, {"frequency_cm-1": 139, "symmetry": "B1 (∥ a)", "relative_intensity": 6, "raman_active": true, "kinetic_energy": "S 44%, Sc 32%, Al 24%"}, {"frequency_cm-1": 140, "symmetry": "A1 (∥ c)", "relative_intensity": 9, "raman_active": true, "kinetic_energy": "S 65%, Sc 17%"}, {"frequency_cm-1": 143, "symmetry": "A2", "relative_intensity": null, "raman_active": true, "kinetic_energy": "S 37%, Sc 33%, Al 24%"}, {"frequency_cm-1": 148, "symmetry": "B2 (∥ b)", "relative_intensity": 0, "raman_active": true, "kinetic_energy": "S 45%, Sc 26%, Ba 15%"}, {"frequency_cm-1": 166, "symmetry": "A1 (∥ c)", "relative_intensity": 1, "raman_active": true, "kinetic_energy": "S 50%, Sc 20%, Ba 19%"}, {"frequency_cm-1": 169, "symmetry": "B2 (∥ b)", "relative_intensity": 2, "raman_active": true, "kinetic_energy": "S 55%, Sc 21%, Ba 20%"}, {"frequency_cm-1": 179, "symmetry": "A2", "relative_intensity": null, "raman_active": true, "kinetic_energy": "S 91%"}, {"frequency_cm-1": 180, "symmetry": "B1 (∥ a)", "relative_intensity": 15, "raman_active": true, "kinetic_energy": "S 83%"}, {"frequency_cm-1": 190, "symmetry": "B2 (∥ b)", "relative_intensity": 3, "raman_active": true, "kinetic_energy": "S 89%"}, {"frequency_cm-1": 192, "symmetry": "A1 (∥ c)", "relative_intensity": 2, "raman_active": true, "kinetic_energy": "S 82%"}, {"frequency_cm-1": 195, "symmetry": "B1 (∥ a)", "relative_intensity": 9, "raman_active": true, "kinetic_energy": "S 94%"}, {"frequency_cm-1": 196, "symmetry": "A2", "relative_intensity": null, "raman_active": true, "kinetic_energy": "S 92%"}, {"frequency_cm-1": 203, "symmetry": "A2", "relative_intensity": null, "raman_active": true, "kinetic_energy": "S 87%"}, {"frequency_cm-1": 203, "symmetry": "B1 (∥ a)", "relative_intensity": 57, "raman_active": true, "kinetic_energy": "S 86%"}, {"frequency_cm-1": 209, "symmetry": "A1 (∥ c)", "relative_intensity": 13, "raman_active": true, "kinetic_energy": "S 81%"}, {"frequency_cm-1": 214, "symmetry": "B2 (∥ b)", "relative_intensity": 0, "raman_active": true, "kinetic_energy": "S 80%"}, {"frequency_cm-1": 228, "symmetry": "A1 (∥ c)", "relative_intensity": 7, "raman_active": true, "kinetic_energy": "S 91%"}, {"frequency_cm-1": 230, "symmetry": "B2 (∥ b)", "relative_intensity": 11, "raman_active": true, "kinetic_energy": "S 89%"}, {"frequency_cm-1": 230, "symmetry": "B1 (∥ a)", "relative_intensity": 100, "raman_active": true, "kinetic_energy": "S 77%, Sc 22%"}, {"frequency_cm-1": 231, "symmetry": "A2", "relative_intensity": null, "raman_active": true, "kinetic_energy": "S 75%, Sc 24%"}, {"frequency_cm-1": 240, "symmetry": "B2 (∥ b)", "relative_intensity": 42, "raman_active": true, "kinetic_energy": "S 88%"}, {"frequency_cm-1": 254, "symmetry": "A1 (∥ c)", "relative_intensity": 23, "raman_active": true, "kinetic_energy": "S 73%, Sc 26%"}, {"frequency_cm-1": 265, "symmetry": "A1 (∥ c)", "relative_intensity": 8, "raman_active": true, "kinetic_energy": "S 79%, Sc 20%"}, {"frequency_cm-1": 280, "symmetry": "B2 (∥ b)", "relative_intensity": 10, "raman_active": true, "kinetic_energy": "S 79%, Sc 16%"}, {"frequency_cm-1": 287, "symmetry": "A1 (∥ c)", "relative_intensity": 23, "raman_active": true, "kinetic_energy": "S 70%, Sc 29%"}, {"frequency_cm-1": 307, "symmetry": "B2 (∥ b)", "relative_intensity": 13, "raman_active": true, "kinetic_energy": "S 83%"}, {"frequency_cm-1": 318, "symmetry": "A1 (∥ c)", "relative_intensity": 9, "raman_active": true, "kinetic_energy": "S 87%"}, {"frequency_cm-1": 322, "symmetry": "B2 (∥ b)", "relative_intensity": 2, "raman_active": true, "kinetic_energy": "S 72%, Sc 26%"}, {"frequency_cm-1": 325, "symmetry": "A1 (∥ c)", "relative_intensity": 1, "raman_active": true, "kinetic_energy": "S 66%, Sc 33%"}, {"frequency_cm-1": 329, "symmetry": "B2 (∥ b)", "relative_intensity": 42, "raman_active": true, "kinetic_energy": "S 65%, Sc 33%"}, {"frequency_cm-1": 356, "symmetry": "A2", "relative_intensity": null, "raman_active": true, "kinetic_energy": "Al 52%, S 48%", "motion": "stretches Al–S"}, {"frequency_cm-1": 357, "symmetry": "B1 (∥ a)", "relative_intensity": 65, "raman_active": true, "kinetic_energy": "Al 52%, S 48%", "motion": "stretches Al–S"}, {"frequency_cm-1": 409, "symmetry": "A1 (∥ c)", "relative_intensity": 7, "raman_active": true, "kinetic_energy": "Al 57%, S 41%", "motion": "stretches Al–S"}, {"frequency_cm-1": 409, "symmetry": "B2 (∥ b)", "relative_intensity": 38, "raman_active": true, "kinetic_energy": "Al 53%, S 41%", "motion": "stretches Al–S"}, {"frequency_cm-1": 485, "symmetry": "A1 (∥ c)", "relative_intensity": 38, "raman_active": true, "kinetic_energy": "Al 65%, S 34%", "motion": "stretches Al–S"}, {"frequency_cm-1": 505, "symmetry": "B2 (∥ b)", "relative_intensity": 8, "raman_active": true, "kinetic_energy": "Al 63%, S 36%", "motion": "stretches Al–S"}]}, "structure": {"cell": {"a": 3.941, "b": 17.802, "c": 12.74}, "sites": [["Ba", "4a", 0, 0.119, 0], ["Ba", "4a", 0, 0.1318, 0.3665], ["Sc", "4a", 0, 0.2084, 0.6605], ["Al", "4a", 0, 0.438, 0.2506], ["S", "4a", 0, 0.0507, 0.654], ["S", "4a", 0, 0.2945, 0.0309], ["S", "4a", 0, 0.3148, 0.3021], ["S", "4a", 0, 0.3452, 0.6802], ["S", "4a", 0, 0.4995, 0.4004]], "relaxed_in": "r²SCAN+rVV10", "starting_structure": "a calculated one from the Alexandria database"}, "ground_state": {"method": "r²SCAN+rVV10", "program": "dft", "energy_above_hull_meV_per_atom": 21, "magnetic_order": "none"}, "notes_on_the_results": {"notes": ["The Born charges, as means over directions and each element's atoms, are 2.73 for Ba, 3.38 for Sc, 2.45 for Al and −2.26 for S. A line's dipole needn't follow from the mean Born charges, since their principal values run from 2.25 to 3.34 for Ba, from 2.41 to 4.42 for Sc, from 1.78 to 2.87 for Al and from −3.34 to −1.39 for S."]}, "run_times": {"this_property": ["r²SCAN+rVV10 finite-difference Γ-point phonons with their ground state (18 atoms, 40 k-points): 3.5 min on 16 vCPUs (Intel Xeon).", "r²SCAN DFPT permittivity and Born charges with their ground state (18 atoms, 40 k-points, further k-points of its own for the field's response): 29 s on 16 vCPUs (AMD EPYC).", "Together these used 64 vCPU-minutes."]}}